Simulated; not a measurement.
{"formula": "SrRuSb2", "space_group": "P4/nmm", "property": "Mössbauer parameters", "of": {"nucleus": "121Sb"}, "method": {"name": "r²SCAN+rVV10", "program": "dft", "known_error": "In our tests its isomer shifts missed 16 measured ones by 0.5 mm/s on average, and its quadrupole couplings missed 83 measured ones of various elements, three of them Sb's, by 10% in the median."}, "notes": ["The parameters are for atoms at rest. Velocities are for the γ ray of 37.13 keV. The coupling is eQVzz, for the ground level's tabulated quadrupole moment Q of −543 mb (Stone, IAEA, INDC(NDS)-0833, 2021). A site's number counts its element's sites in the structure's order.", "The isomer shift is against InSb, from the density at the nucleus by a straight line that is fitted to the measured shifts of 16 sites. In our tests that line put InSb itself at +0.47 mm/s, and not at zero. How well it ranks similar crystals hasn't been tested.", "Spin–orbit coupling is left out, which can move the gradients at and beside Sb. In our tests it moved some heavy elements' by next to nothing, and Bi's in Bi₂Se₃ by over half."], "structure": {"origin_choice": 2, "cell": {"a": 4.387, "c": 10.895}, "sites": [["Sr", "2c", 0.25, 0.25, 0.253], ["Ru", "2a", 0.75, 0.25, 0], ["Sb", "2b", 0.75, 0.25, 0.5], ["Sb", "2c", 0.25, 0.25, 0.8734]], "relaxed_in": "r²SCAN+rVV10", "starting_structure": "a calculated one from the Alexandria database"}, "values": {"sites": {"Sb1": {"isomer_shift_mm_per_s": -1.39, "quadrupole_coupling_mm_per_s": 19.11, "Vzz_1e21_V_per_m2": -43.6, "asymmetry": 0, "Vzz_axis": "along c"}, "Sb2": {"isomer_shift_mm_per_s": 1.47, "quadrupole_coupling_mm_per_s": 1.59, "Vzz_1e21_V_per_m2": -3.63, "asymmetry": 0, "Vzz_axis": "along c"}}, "mean_isomer_shift_mm_per_s": 0.04}, "ground_state": {"method": "r²SCAN+rVV10", "program": "dft", "energy_above_hull_meV_per_atom": 79, "magnetic_order": "none"}, "notes_on_the_results": {"notes": ["By Löwdin's projections, Sb1's valence shell holds 1.65 s and 3.39 p electrons, of which the p orbital along the axis of Vzz holds 1.45 electrons, and the two across it 0.97 each on average; Sb2's valence shell holds 1.46 s and 3.41 p electrons, of which the p orbital along the axis of Vzz holds 1.17 electrons, and the two across it 1.12 each on average. These counts move charge from anions to cations, so they compare only between sites with like neighbours, and to about 0.03 electron. In our tests such counts followed large changes of a gradient, but not always those of about 10%. In a few test crystals an s electron was worth about −19 mm/s of shift, and a p electron +1."]}, "run_times": {"this_property": ["r²SCAN+rVV10 single point with electric field gradients, 2 runs (8 atoms): 11 s (968 k-points) and 14 s (1,960 k-points) on 16 vCPUs (AMD EPYC).", "r²SCAN+rVV10 single point (8 atoms, 432 k-points): 25 s on 4 vCPUs (AMD EPYC).", "Together these used 8.3 vCPU-minutes."]}}